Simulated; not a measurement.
{"formula": "BiInNbO6", "space_group": "P4_2nm", "property": "plasma frequency and Fermi velocity", "method": {"name": "r²SCAN", "program": "The DFT code and BoltzTraP2 26.3.1", "known_error": "In our tests on 28 metals, its plasma frequencies missed the measured ones by 13% in the median and were mostly too high, most of all in the magnets Fe and FeSn, at 1.7 and 2.6 times the measured."}, "notes": ["BoltzTraP2 interpolated the bands from 228 irreducible k-points. The sums over the Fermi surface are at 300 K, without spin–orbit coupling. The plasma frequency is Drude's, unscreened. All electrons are taken to have one mean free path λ, which isn't calculated. Correlations that make electrons heavier are left out."], "caution": "The crystal's structure or ground state is in some doubt; see the notes after the results.", "values": {"plasma_frequency_eV": 2.27, "rms_fermi_velocity_1e5_m_per_s": 3.85, "resistivity_times_mean_free_path_1e-16_ohm_m2": 37.2, "lowest_plasma_frequency_eV": 0.89, "highest_plasma_frequency_eV": 2.7, "resistivity_times_mean_free_path_along_best_axis_1e-16_ohm_m2": 26.2, "resistivity_times_mean_free_path_along_worst_axis_1e-16_ohm_m2": 233}, "structure": {"cell": {"a": 4.883, "c": 10.002}, "sites": [["Bi", "2a", 0, 0, 0], ["In", "2a", 0, 0, 0.3271], ["Nb", "2a", 0, 0, 0.6675], ["O", "4c", 0.1819, 0.1819, 0.5028], ["O", "4c", 0.192, 0.192, 0.8079], ["O", "4c", 0.2094, 0.2094, 0.1639]], "relaxed_in": "r²SCAN", "starting_structure": "a calculated one from the Alexandria database"}, "ground_state": {"method": "r²SCAN", "program": "dft", "energy_above_hull_meV_per_atom": 101, "magnetic_order": "none"}, "notes_on_the_results": {"notes": ["The plasma frequency is 2.70 eV in the ab plane and 0.89 along c, with a root mean square of 2.27. On their own k-mesh, these sums have 0.18 states per eV and atom at the Fermi level.", "The resistivity times λ is 26.2 × 10⁻¹⁶ Ω m² in the ab plane and 233 along c, with a harmonic mean of 37.2.", "The remaining notes are on the crystal's structure and ground state.", "By the formula's charges, its Bi has a partly filled s shell, so in the real crystal those ions may split into two valences and open a gap. In our tests BaBiO₃, SrBiO₃ and BiO₂ were metals with one Bi site, but had gaps in lower forms with two."]}, "run_times": {"this_property": ["r²SCAN single point with band energies, 5 runs (18 atoms, 192 k-points): from 14 s (bands at 40 k-points) to 48 s (bands at 320 k-points) on 16 vCPUs (AMD EPYC), summing to 2.5 min.", "BoltzTraP2, band interpolation and Boltzmann transport, 3 runs (18 atoms, 2 bands): from 2 s (40 irreducible k-points) to 3 s (228 irreducible k-points) on 4 vCPUs (AMD EPYC), summing to 7 s.", "Together these used 41 vCPU-minutes."]}}